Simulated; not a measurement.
{"formula": "Ag2Al2Te3S", "space_group": "C2", "property": "band gap under pressure", "method": {"name": "r²SCAN+rVV10, from cells of slightly less and more volume with the shape and atoms relaxed, at 0 K", "program": "dft", "known_error": "In our tests of r²SCAN on nine mostly stiff crystals without moments, the gap's dE/d ln V was on average 1.0 eV from the measured one and its dE/dP 7 meV per GPa, though a soft crystal's error per GPa can be many times that."}, "notes": ["The slopes leave out spin–orbit coupling, which can change them.", "The remaining notes are on the crystal's structure and ground state.", "r²SCAN+rVV10 puts Cu's and Ag's filled d levels too high, so such a compound's gap is typically 0.6 to 1.1 eV too narrow, and can close."], "values": {"gap_slope_with_pressure_meV_per_GPa": 55.2, "gap_slope_with_log_volume_eV": -2.8, "least_direct_gap_slope_with_log_volume_eV": -2.8, "hydrostatic_bulk_modulus_GPa": 50.8}, "structure": {"cell": {"a": 12.931, "b": 6.252, "c": 6.12, "beta": 116.75}, "sites": [["Ag", "4c", 0.1121, 0, 0.8313], ["Al", "4c", 0.1183, 0.4647, 0.3849], ["Te", "2a", 0, 0.7032, 0], ["Te", "4c", 0.2476, 0.2207, 0.2635], ["S", "2b", 0, 0.2751, 0.5]], "relaxed_in": "r²SCAN+rVV10", "starting_structure": "a calculated one, made by putting other elements into a structure from the Materials Project or the Crystallography Open Database and relaxing it with the learned potential PET-OMat"}, "ground_state": {"method": "r²SCAN+rVV10", "program": "dft", "energy_above_hull_meV_per_atom": 37, "band_gap_eV": 1.7, "band_gap_with_spin_orbit_eV": 1.61, "magnetic_order": "none"}, "notes_on_the_results": {"notes": ["With 2% less and more volume (steps of 0.02 in ln V), and the shape and atoms relaxed, the pressure changes by +1.03 and −1.00 GPa, which is a bulk modulus of 50.8 GPa. Each 1% of volume changes a by 0.33%, b by 0.22% and c by 0.39%, and the angles too.", "The r²SCAN+rVV10 gap changes by +59 meV when squeezed and by −54 meV when stretched, so dE/d ln V is −2.80 eV and dE/dP is 55.2 meV per GPa.", "The gap stays direct, so the least direct gap has nearly the same slope."]}, "run_times": {"this_property": ["r²SCAN+rVV10 relaxation in a fixed cell, 9 runs (8 atoms, 180 k-points): from 11 s (2 steps) to 26 s (6 steps) on 16 vCPUs (AMD EPYC), summing to 2.8 min.", "r²SCAN+rVV10 single point with band energies, 3 runs (8 atoms, 48 k-points, bands at 49 k-points): 16 to 19 s each on 4 vCPUs (AMD EPYC), summing to 52 s.", "Together these used 49 vCPU-minutes."]}}